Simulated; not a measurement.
{"formula": "SrY5", "space_group": "Amm2", "property": "Bader charges", "method": {"name": "r²SCAN, with Bader's analysis of the density", "program": "our DFT code", "known_error": "In our tests on over 100 crystals, our DFT code's and VASP's mean charges of an element differed by 0.01 e in the median, and by about 0.3 e at most, in perchlorates, where our DFT code's match a calculation with all the electrons."}, "notes": ["Sites are numbered by element in the order of the structure's list, and are given only where an element's atoms differ by 0.05 e or more.", "A Bader charge is not an oxidation state: in a salt it's usually smaller, and in an alloy it also counts how the atoms share the space.", "Our own script averages the atoms' charges, and gives any maximum of the density on a bond between two like atoms of a non-metal or metalloid to those atoms.", "Electrons between the atoms, as in an electride, count as an atom's unless the density has a maximum there.", "The remaining notes are on the crystal's structure and ground state.", "r²SCAN can give a metal moments that are too large, or that the real one lacks, and can choose the wrong order."], "structure": {"cell": {"a": 6.037, "b": 3.686, "c": 19.438}, "sites": [["Sr", "2a", 0, 0, 0], ["Y", "2a", 0, 0, 0.3275], ["Y", "2a", 0, 0, 0.6715], ["Y", "2b", 0.5, 0, 0.1128], ["Y", "2b", 0.5, 0, 0.4377], ["Y", "2b", 0.5, 0, 0.7759]], "relaxed_in": "r²SCAN", "starting_structure": "a calculated one from the Alexandria database"}, "values": {"mean_charges_e": {"Sr": 0.92, "Y": -0.18}, "charges_of_unlike_sites_e": {"Y1": 0.02, "Y2": -0.44, "Y3": -0.05, "Y4": -0.51, "Y5": 0.06}, "mean_basin_volumes_Å3": {"Sr": 24.9, "Y": 38.3}}, "ground_state": {"method": "r²SCAN", "program": "our DFT code", "energy_above_hull_meV_per_atom": 101, "magnetic_order": "ferromagnetic"}, "run_times": {"this_property": ["Our DFT code, r²SCAN single point with Bader charges (6 atoms, 480 k-points, spin-polarised): 31 s on 16 vCPUs (AMD EPYC)."]}}